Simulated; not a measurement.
{"formula": "Sc2ZrNi2", "space_group": "P4/mbm", "property": "relaxed structure and formation energy", "method": {"name": "r²SCAN", "program": "dft", "known_error": "On alloys and other crystals with few anions or none in our tests, it missed measured formation enthalpies by 0.05 eV per atom and volumes by 1.5% on average. Its competing phases and elements may have used any of our builds. Put on one zero, their energies agreed within 0.13 meV per atom in nine of ten, but about one magnetic run in fifty ended in another state."}, "notes": ["A learned potential took the relaxation's first steps, and DFT finished it. No distortion of lower symmetry was looked for, except any that an order of spins or orbitals brings, so the crystal may be unstable against one.", "The hull is built from a list of measured and predicted phases of these elements, in the same method. Most of those were relaxed by a learned potential and then loosely by DFT, which in a few left the potential's cell as it was.", "In our tests the cohesive energies of 22 transition metals missed by 0.4 eV per atom on average, and a compound carries its elements' errors in proportion.", "The states at the Fermi level are averaged over about 0.1 eV.", "The formation energy is relative to hcp Sc (ferromagnetic in r²SCAN, unlike the real metal; the moments lower that metal by about 40 meV per Sc atom), ω-Zr (lower in r²SCAN than its usual form) and ferromagnetic fcc Ni.", "Our list of phases has no other structure of this formula, so none was compared."], "caution": "Some of these results are doubtful; see the notes after them.", "structure": {"cell": {"a": 6.485, "c": 4.272}, "sites": [["Sc", "4g", 0.1707, 0.6707, 0], ["Zr", "2b", 0, 0, 0.5], ["Ni", "4h", 0.3727, 0.8727, 0.5]], "relaxed_in": "r²SCAN", "before_relaxation": {"source": "a calculated one from the Alexandria database", "space_group": "P4/mbm", "cell": {"a": 7.063, "c": 3.594}, "sites": [["Sc", "4g", 0.1641, 0.6641, 0], ["Zr", "2b", 0, 0, 0.5], ["Ni", "4h", 0.3717, 0.8717, 0.5]]}}, "values": {"formation_energy_eV_per_atom": -0.328, "energy_above_hull_meV_per_atom": 73, "cohesive_energy_eV_per_atom": 4.94, "band_gap_eV": 0.0, "states_at_fermi_level_per_eV_per_atom": 0.84, "unenhanced_sommerfeld_coefficient_mJ_per_K2_per_mol_of_atoms": 1.98, "density_g_per_cm3": 5.52, "volume_Å3_per_atom": 17.97, "magnetic_order": "none", "dimensions_of_bonding": 3, "is_polar": false, "nearest_neighbours_Å": {"Ni–Ni": 2.34, "Zr–Ni": 2.55, "Sc–Ni": 2.83}, "neighbours": {"Sc": "6 Ni (2 at 2.83 and 4 at 2.89 Å), 5 Sc (1 at 3.13 and 4 at 3.40 Å) and 4 Zr at 3.22 Å", "Zr": "4 Ni at 2.55 Å and 8 Sc at 3.22 Å [cuboctahedron]", "Ni": "1 Ni at 2.34 Å, 2 Zr at 2.55 Å and 6 Sc (2 at 2.83 and 4 at 2.89 Å)"}, "lowest_mixture_of_other_formulas": [{"formula": "ScZrNi", "space_group": "Pnma", "share_of_atoms": 0.6, "formation_energy_eV_per_atom": -0.357, "structure_is_by_analogy": true}, {"formula": "ScNi", "space_group": "Pm-3m", "share_of_atoms": 0.4, "formation_energy_eV_per_atom": -0.466, "structure_is_from": "the Materials Project"}], "energy_above_that_mixture_meV_per_atom": 73}, "notes_on_the_results": {"notes": ["The crystal's relaxation moved far from the starting structure.", "No lower state came from starting with parallel or opposed spins."]}, "run_times": {"relaxation_and_ground_state": ["The learned potential PET-OMat, first guess at the structure, which DFT may not use (10 atoms): 11 s on 4 vCPUs (AMD EPYC).", "r²SCAN single point, 10 runs (10 atoms): from 12 s (180 k-points, light settings) to 48 s (180 k-points, spin-polarised, light settings) on 4 vCPUs (Intel Xeon), summing to 3.9 min.", "r²SCAN single point, 3 runs (20 atoms, spin-polarised, light settings): from 9 s (100 k-points) to 13 s (96 k-points) on 16 vCPUs (AMD EPYC), summing to 35 s.", "r²SCAN relaxation, 2 runs (10 atoms): 17 s (192 k-points, 2 steps) and 66 s (216 k-points, 11 steps) on 4 vCPUs (Intel Xeon).", "r²SCAN single point with band energies (10 atoms, 250 k-points, bands at 138 k-points): 12 s on 16 vCPUs (AMD EPYC).", "Together these used 34 vCPU-minutes."]}}